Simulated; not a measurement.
{"formula": "La2PtO2", "space_group": "I4/mmm", "property": "electric field gradients and quadrupole couplings", "method": {"name": "r²SCAN", "program": "dft", "known_error": "In our tests on 74 crystals, 83 quadrupole couplings of various elements lay typically 10% from the measured ones, and within 25% four times in five, though small ones can be far off."}, "notes": ["The gradients are for atoms at rest. Vzz is the tensor's principal value of largest size. A coupling is the size of eQVzz/h, for the isotope's tabulated quadrupole moment Q (Stone, IAEA, INDC(NDS)-0833, 2021).", "Spin–orbit coupling is left out, which can move the gradients at and beside Pt. In our tests it moved some heavy elements' by next to nothing, and Bi's in Bi₂Se₃ by over half.", "The remaining notes are on the crystal's structure and ground state.", "In our tests on compounds of Rh, Ir, Pd, Pt or Au with oxygen or a halogen, the gap in r²SCAN was typically 30 to 50% narrower than HSE06's, which may itself be too wide.", "With spin–orbit coupling a gap in r²SCAN is usually too narrow, so it needn't be nearer the real one than the gap without."], "structure": {"cell": {"a": 3.958, "c": 12.81}, "sites": [["La", "4e", 0, 0, 0.3496], ["Pt", "2a", 0, 0, 0], ["O", "4d", 0, 0.5, 0.25]], "relaxed_in": "r²SCAN", "starting_structure": "a calculated one from the Alexandria database"}, "values": {"sites": {"La": {"Vzz_1e21_V_per_m2": 6.16, "asymmetry": 0.0, "Vzz_axis": "along c", "isotope": "139La", "quadrupole_coupling_size_MHz": 30.7, "highest_NQR_line_MHz": 6.58}, "Pt": {"Vzz_1e21_V_per_m2": null}, "O": {"Vzz_1e21_V_per_m2": 0.78, "asymmetry": 0.0, "isotope": "17O", "quadrupole_coupling_size_MHz": 0.485, "highest_NQR_line_MHz": 0.145}}}, "ground_state": {"method": "r²SCAN", "program": "dft", "energy_above_hull_meV_per_atom": 94, "magnetic_order": "none"}, "notes_on_the_results": {"notes": ["In 10²¹ V/m², Vzz comes out as −1.04 (asymmetry 0.00) at Pt. That isn't given as a value, since it's what is left of large parts that cancel, on which our codes have disagreed."]}, "run_times": {"this_property": ["r²SCAN single point with electric field gradients (5 atoms, 400 k-points): 7 s on 4 vCPUs (AMD EPYC)."]}}